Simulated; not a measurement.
{"material": "amorphous Zr₃₅Ta₃₀Hf₁₈La₁₇ oxide", "family": "amorphous high-κ oxides", "design": {"base": "Zr", "second": "Ta", "second_percent": 30, "third": "Hf", "third_percent": 18, "fourth": "La", "fourth_percent": 17, "nitrogen": 0}, "nominal_atomic_percent": {"Hf": 5.87, "La": 5.55, "O": 67.37, "Ta": 9.79, "Zr": 11.42}, "method": "One cell of this glass, which learned potentials quenched from the melt and DFT then relaxed. One cell's values scatter about the glass's. Springs kept the hot anions from pairing. So fast a quench leaves more disorder than a real glass has, and the composition may really crystallise or unmix. VASP then calculated the cells in r²SCAN+rVV10 at one k-point, without spin. A cell counts as relaxed if no force is over 0.15 eV/Å. A learned potential proposes how the ions follow a strain or a field, and directions in which it slides are pinned. That can leave one cell's modulus a fifth too high. The moduli are Voigt's averages, an upper bound. Neighbours are counted within 1.32 times the cation's usual distance to its three nearest anions, and their means are over the cations. The mean bond length averages each kind of bond's median. The formation energy is from the elements' crystals and molecules, whose runs had their own cutoff and k-meshes, with no correction. The electrons' responses are plain r²SCAN's. The spectrum is of independent electrons on a finer mesh, with the empty bands raised by HSE06's shift. Tauc's line is fitted where α is 30,000 to 200,000 per cm, and no gap is given where it ends well below the cells' lowest transitions. The index is at 633 nm, from ε∞ in a finite field, with that spectrum's dispersion.", "check_against_measurements": {"summary": "Against measurements on dense films and bulk glasses of oxides and oxynitrides, this method's mean error, and its root-mean-square error in a change, were: density 1% low and 5% (45 cases); Young's modulus 18% low and 21% (29 cases); index 1% high and 3% (34 cases); dielectric constant κ 3% low and 37% (76 cases); Tauc gap 13% low and 23% (31 cases, and 1 with no value). Over amorphous materials of all sorts, they were 1% high and 2% for 50 bond lengths, and 1% high and 13% for 53 coordination numbers. No formation energy or thermal conductivity was compared.", "properties": {"density": {"bar": "met", "least_change_taken_as_resolved": "12%"}, "Young's modulus": {"bar": "missed, with an error in a change of 21% (23% among films), against a bar of 11% and 64% for predicting no change", "least_change_taken_as_resolved": "26%"}, "refractive index": {"bar": "missed, with an error in a change of 4.1% among films, against a bar of 3.5% and 19% for predicting no change", "least_change_taken_as_resolved": "7%"}, "dielectric constant κ": {"bar": "missed, with an error in a change of 37% (45% among films), against a bar of 15% and 90% for predicting no change", "least_change_taken_as_resolved": "57%"}, "Tauc gap": {"bar": "missed, with an error in a change of 23%, against a bar of 9% and 39% for predicting no change", "least_change_taken_as_resolved": "26%"}, "mean bond length": {"bar": "missed, with an error in a change of 2.7% among films, against a bar of 2% and 22% for predicting no change", "least_change_taken_as_resolved": "4%"}, "mean coordination number": {"bar": "missed, with an error in a change of 13% (15% among films), against a bar of 10% and 69% for predicting no change", "least_change_taken_as_resolved": "17%"}}}, "known_limit": "In the comparison with measurements, five of nine films with much La or Zr had a calculated κ of 1.6 to 1.8 times the measured one, though two of LaLuO₃ had a third too little. So a rise in κ that comes from adding either may not be real.", "atoms_in_the_cell": {"Hf": 6, "La": 5, "O": 66, "Ta": 9, "Zr": 12}, "density_g_per_cm3": 7.297, "youngs_modulus_gpa": 122.367, "mean_coordination": 6.75, "mean_bond_length_angstrom": 2.174, "formation_energy_ev_per_atom": -3.531, "static_dielectric_constant": 23.704, "refractive_index": 2.161, "tauc_gap_ev": 4.848, "bulk_modulus_gpa": 93.863, "shear_modulus_gpa": 47.698, "electronic_dielectric_constant": 4.506, "hse06_gap_between_levels_at_gamma_ev": 4.729, "failures": [], "structure_from_the_learned_potential": {"cubic_cell_side_angstrom": 10.835, "positions_angstrom": {"Hf": [[7.504, 5.706, 2.651], [9.955, 10.714, 4.178], [9.511, 3.098, 0.795], [10.224, 9.383, 7.918], [1.34, 8.238, 10.102], [2.48, 1.272, 0.679]], "La": [[4.529, 6.55, 8.294], [5.183, 7.862, 4.789], [4.967, 3.169, 2.446], [8.306, 1.935, 8.095], [1.321, 1.708, 7.506]], "O": [[4.696, 10.338, 4.506], [7.303, 2.734, 0.967], [6.654, 10.204, 0.401], [10.813, 9.833, 2.452], [3.264, 5.611, 1.048], [1.598, 6.126, 9.875], [10.707, 9.629, 5.775], [3.549, 8.099, 6.657], [9.944, 3.327, 2.716], [8.06, 6.525, 9.817], [3.207, 4.049, 3.837], [5.595, 7.321, 10.532], [1.42, 8.972, 7.821], [2.737, 10.755, 6.439], [10.577, 5.0, 8.215], [0.422, 7.86, 3.762], [5.445, 9.291, 8.356], [3.961, 4.389, 9.651], [10.368, 3.027, 6.559], [0.474, 1.715, 1.033], [9.209, 5.291, 5.8], [8.864, 8.882, 3.773], [6.31, 7.419, 6.957], [2.171, 4.541, 6.834], [7.548, 3.225, 6.236], [9.288, 9.004, 0.511], [6.506, 5.122, 8.258], [7.414, 6.618, 4.677], [0.442, 4.335, 4.566], [2.12, 2.7, 9.797], [2.207, 2.204, 5.299], [5.496, 6.536, 2.916], [0.699, 7.715, 1.217], [1.975, 10.151, 1.017], [0.389, 10.081, 9.775], [4.794, 2.022, 4.914], [8.188, 9.487, 8.841], [6.862, 9.514, 5.347], [5.044, 5.242, 5.891], [3.89, 2.512, 7.493], [0.227, 4.355, 0.194], [0.08, 1.576, 4.161], [3.24, 8.31, 9.557], [8.817, 3.773, 9.639], [10.143, 0.54, 7.758], [2.902, 1.363, 2.808], [0.469, 6.855, 6.147], [3.357, 0.604, 9.352], [5.957, 5.036, 1.097], [8.803, 8.279, 6.775], [7.451, 4.018, 3.738], [8.455, 1.129, 4.834], [3.549, 8.227, 1.703], [6.272, 1.08, 2.867], [4.395, 1.973, 0.464], [8.596, 4.997, 0.937], [9.439, 6.358, 3.063], [2.326, 3.367, 1.465], [10.437, 7.662, 9.227], [6.751, 0.413, 7.078], [1.899, 10.107, 4.052], [8.861, 0.417, 2.28], [2.854, 7.845, 4.069], [6.175, 2.683, 9.319], [7.742, 7.592, 1.642], [8.954, 1.196, 10.691]], "Ta": [[4.324, 2.487, 9.319], [3.198, 0.62, 4.616], [9.643, 8.084, 2.22], [0.343, 4.905, 6.456], [7.04, 9.2, 7.246], [1.839, 8.71, 2.604], [4.66, 6.775, 1.249], [2.158, 4.483, 10.701], [7.33, 0.849, 1.325]], "Zr": [[9.221, 3.174, 4.666], [6.438, 0.693, 5.052], [10.412, 10.782, 0.62], [3.728, 3.713, 5.732], [9.978, 5.771, 9.875], [7.068, 5.177, 6.28], [1.709, 8.521, 5.694], [7.049, 4.587, 10.206], [7.451, 8.409, 10.545], [3.508, 9.742, 8.174], [9.453, 7.274, 5.081], [1.347, 3.023, 3.348]]}}, "structure_relaxed_by_dft": {"cubic_cell_side_angstrom": 10.806, "positions_angstrom": {"Hf": [[7.476, 5.684, 2.642], [9.926, 10.688, 4.158], [9.49, 3.09, 0.796], [10.201, 9.345, 7.902], [1.361, 8.232, 10.063], [2.477, 1.259, 0.678]], "La": [[4.5, 6.501, 8.255], [5.165, 7.833, 4.775], [4.969, 3.161, 2.462], [8.289, 1.927, 8.075], [1.322, 1.674, 7.509]], "O": [[4.679, 10.301, 4.479], [7.272, 2.749, 0.975], [6.6, 10.178, 0.403], [10.775, 9.804, 2.433], [3.227, 5.594, 1.065], [1.614, 6.132, 9.844], [10.685, 9.598, 5.759], [3.571, 8.084, 6.652], [9.92, 3.347, 2.709], [8.032, 6.52, 9.776], [3.199, 4.046, 3.829], [5.571, 7.257, 10.483], [1.438, 8.942, 7.837], [2.727, 10.694, 6.413], [10.502, 5.061, 8.198], [0.398, 7.826, 3.733], [5.487, 9.234, 8.399], [3.965, 4.367, 9.635], [10.357, 3.025, 6.577], [0.464, 1.715, 0.994], [9.196, 5.275, 5.765], [8.83, 8.873, 3.748], [6.31, 7.381, 6.926], [2.18, 4.541, 6.861], [7.542, 3.227, 6.225], [9.222, 8.995, 0.499], [6.48, 5.101, 8.232], [7.404, 6.608, 4.646], [0.451, 4.332, 4.571], [2.124, 2.688, 9.755], [2.194, 2.199, 5.288], [5.471, 6.497, 2.921], [0.668, 7.687, 1.196], [1.963, 10.105, 1.015], [0.385, 10.068, 9.751], [4.769, 2.016, 4.897], [8.191, 9.463, 8.812], [6.852, 9.485, 5.315], [5.025, 5.242, 5.874], [3.891, 2.484, 7.462], [0.228, 4.339, 0.182], [0.076, 1.585, 4.151], [3.268, 8.293, 9.54], [8.796, 3.748, 9.625], [10.119, 0.532, 7.744], [2.885, 1.355, 2.793], [0.489, 6.85, 6.128], [3.358, 0.597, 9.329], [5.936, 5.014, 1.101], [8.784, 8.259, 6.738], [7.404, 3.995, 3.722], [8.439, 1.12, 4.838], [3.533, 8.199, 1.701], [6.265, 1.071, 2.872], [4.392, 1.964, 0.469], [8.582, 5.006, 0.919], [9.408, 6.335, 3.042], [2.319, 3.348, 1.45], [10.405, 7.669, 9.217], [6.717, 0.396, 7.062], [1.88, 10.082, 4.026], [8.844, 0.451, 2.275], [2.83, 7.812, 4.078], [6.178, 2.659, 9.293], [7.682, 7.566, 1.627], [8.9, 1.192, 10.656]], "Ta": [[4.326, 2.46, 9.294], [3.184, 0.623, 4.603], [9.592, 8.058, 2.193], [0.346, 4.9, 6.464], [7.038, 9.168, 7.219], [1.819, 8.674, 2.592], [4.646, 6.737, 1.244], [2.154, 4.473, 10.666], [7.3, 0.86, 1.304]], "Zr": [[9.208, 3.164, 4.667], [6.417, 0.68, 5.028], [10.363, 10.751, 0.608], [3.712, 3.711, 5.73], [9.944, 5.793, 9.888], [7.058, 5.182, 6.257], [1.721, 8.522, 5.69], [7.03, 4.578, 10.173], [7.39, 8.397, 10.49], [3.552, 9.7, 8.158], [9.45, 7.261, 5.045], [1.34, 3.034, 3.337]]}}, "run_times": ["melt and quench on the learned potential PET-MAD-S 1.6 (with VASP's single points, to correct its pressure), 6 runs (98 to 104 atoms): 6,582 to 8,736 s each on 4 vCPUs (AMD EPYC).", "r²SCAN+rVV10 relaxation in VASP, 6 runs (98 to 104 atoms): 313 to 2,813 s each on 16 vCPUs (AMD EPYC, Intel Xeon).", "r²SCAN response to a field in VASP, 4 runs (98 to 104 atoms): 1,925 to 4,093 s each on 16 vCPUs (AMD EPYC, Intel Xeon).", "r²SCAN+rVV10 force constants in VASP, 4 runs (98 to 104 atoms): 412 to 1,122 s each on 16 vCPUs (AMD EPYC, Intel Xeon).", "r²SCAN+rVV10 elastic constants in VASP, 6 runs (98 to 104 atoms): 864 to 2,080 s each on 16 vCPUs (AMD EPYC, Intel Xeon).", "HSE06 levels in VASP, 4 runs (98 to 104 atoms): 311 to 668 s each on 16 vCPUs (AMD EPYC, Intel Xeon).", "r²SCAN optical spectrum in VASP, 4 runs (98 to 104 atoms): 674 to 1,348 s each on 16 vCPUs (AMD EPYC, Intel Xeon)."]}